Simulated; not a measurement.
{"formula": "SrAg2SiSeS3", "space_group": "P1", "property": "elastic stiffness", "method": {"name": "r²SCAN, from the stresses under strains of about 1% with the atoms relaxed, at 0 K", "program": "dft", "known_error": "In our tests of r²SCAN on semiconductors and insulators without moments, the bulk modulus was typically 6% from the measured one (167 crystals), and the shear modulus 4%, mostly too high (57)."}, "notes": ["The constants are the independent ones, in Voigt's notation, with x along a and y in the plane of a and b.", "The first three moduli are a polycrystal's, as Hill's means of Reuss's and Voigt's bounds, and they give the sound speeds and the Debye temperature. The hydrostatic bulk modulus is a single crystal's, in the limit of zero pressure. The minimum conductivity is Cahill's estimate of what vibrations alone would carry in the same solid fully disordered, at high temperature, and isn't the crystal's.", "An elastically stable crystal can still have unstable vibrations.", "The remaining notes are on the crystal's structure and ground state.", "r²SCAN puts Cu's and Ag's filled d levels too high, so such a compound's gap is typically 0.6 to 1.1 eV too narrow, and can close."], "structure": {"cell": {"a": 6.167, "b": 6.19, "c": 6.189, "alpha": 111.87, "beta": 102.84, "gamma": 112.93}, "sites": [["Ag", "1a", 0, 0, 0], ["Ag", "1a", 0.4114, -0.0004, 0.3831], ["Sr", "1a", 0.2029, 0.5058, 0.6864], ["Si", "1a", 0.688, 0.4887, 0.1705], ["Se", "1a", 0.0402, 0.8768, 0.5289], ["S", "1a", 0.352, 0.493, 0.2], ["S", "1a", 0.6769, 0.1353, 0.1571], ["S", "1a", 0.7204, 0.4972, 0.838]], "relaxed_in": "r²SCAN", "starting_structure": "a calculated one from the Open Quantum Materials Database"}, "values": {"bulk_modulus_GPa": 47.5, "shear_modulus_GPa": 18.1, "young_modulus_GPa": 48.1, "poisson_ratio": 0.33, "elastically_stable": true, "elastic_constants_GPa": {"C11": 74.2, "C12": 44.1, "C13": 30.7, "C22": 94.1, "C23": 35.5, "C33": 62.6, "C44": 17.0, "C55": 14.3, "C66": 22.6, "C14": -0.1, "C15": -1.6, "C16": 8.1, "C24": -0.7, "C25": -2.2, "C26": 7.4, "C34": 0.1, "C35": 1.8, "C36": 7.9, "C45": 3.5, "C46": 0.4, "C56": -1.4}, "density_g_per_cm3": 4.61, "hydrostatic_bulk_modulus_GPa": 44.7, "bulk_modulus_bounds_GPa": [44.7, 50.2], "shear_modulus_bounds_GPa": [17.3, 18.8], "universal_anisotropy_index": 0.55, "bulk_over_shear_modulus": 2.63, "young_moduli_along_x_y_z_GPa": [49.0, 61.6, 44.2], "linear_compressibilities_along_x_y_z_per_TPa": [7.61, 3.38, 11.3], "longitudinal_sound_speed_km_per_s": 3.94, "transverse_sound_speed_km_per_s": 1.98, "mean_sound_speed_km_per_s": 2.22, "debye_temperature_K": 233, "minimum_lattice_thermal_conductivity_W_per_m_K": 0.55}, "ground_state": {"method": "r²SCAN", "program": "dft", "energy_above_hull_meV_per_atom": 16, "magnetic_order": "none"}, "run_times": {"this_property": ["r²SCAN relaxation in a fixed cell for the elastic constants, 13 runs (8 atoms, 5×5×5 k-mesh): from 15 s (3 steps) to 29 s (5 steps) on 16 vCPUs, summing to 4.9 min."]}}